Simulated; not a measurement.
{"formula": "Mg14FeZn", "space_group": "Amm2", "property": "Bader charges", "method": {"name": "r²SCAN, with Bader's analysis of the density", "program": "our DFT code", "known_error": "In our tests on over 100 crystals, our DFT code's and VASP's mean charges of an element differed by 0.01 e in the median, and by about 0.3 e at most, in perchlorates, where our DFT code's match a calculation with all the electrons."}, "notes": ["A Bader charge is not an oxidation state: in a salt it's usually smaller, and in an alloy it also counts how the atoms share the space.", "Our own script averages the atoms' charges, and gives any maximum of the density on a bond between two like atoms of a non-metal or metalloid to those atoms.", "Electrons between the atoms, as in an electride, count as an atom's unless the density has a maximum there.", "The remaining notes are on the crystal's structure and ground state.", "r²SCAN puts the magnetic metals Cr, Fe and Co too low in energy beside many of their compounds, so one that has been made can seem unstable, most of all where that element is among its competing phases.", "r²SCAN can give a metal moments that are too large, or that the real one lacks, and can choose the wrong order."], "caution": "Some of these results are doubtful; see the notes after them.", "values": {"mean_charges_e": {"Mg": null, "Fe": -3.48, "Zn": -2.57}, "mean_basin_volumes_Å3": {"Mg": null, "Fe": 50.2, "Zn": 41.6}, "electrons_outside_the_atoms_per_formula_unit": null}, "structure": {"cell": {"a": 9.998, "b": 6.285, "c": 10.695}, "sites": [["Mg", "2a", 0, 0, 0], ["Mg", "2a", 0, 0, 0.4997], ["Mg", "4c", 0.2525, 0, 0.1694], ["Mg", "4c", 0.2532, 0, 0.6676], ["Mg", "4d", 0, 0.2496, 0.7527], ["Mg", "4e", 0.5, 0.2483, 0.7429], ["Mg", "8f", 0.2673, 0.2482, 0.4236], ["Fe", "2b", 0.5, 0, 0.5045], ["Zn", "2b", 0.5, 0, 0.0023]], "relaxed_in": "r²SCAN", "starting_structure": "a calculated one from the Alexandria database"}, "ground_state": {"method": "r²SCAN", "program": "our DFT code", "energy_above_hull_meV_per_atom": 89, "magnetic_order": "antiferromagnetic"}, "notes_on_the_results": {"notes": ["The density has maxima away from the nuclei, whose electrons belong to no atom.", "Some are so faint that a small change of the density could remove them. Mg has +0.89 e with them and about +0.43 without, so its charge is not settled.", "For the same reason we give no value for the electrons outside the atoms or Mg's mean volume.", "The basins leave out 18% of the cell, where the density is under 0.001 electrons per bohr³ or belongs to no atom."]}, "run_times": {"this_property": ["Our DFT code, r²SCAN single point with Bader charges (32 atoms, 384 k-points, spin-polarised): 8.7 min on 16 vCPUs (Intel Xeon)."]}}